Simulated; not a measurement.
{"formula": "Y6PN2S2", "space_group": "C2/m", "property": "plasma frequency and Fermi velocity", "method": {"name": "r²SCAN", "program": "The DFT code and BoltzTraP2 26.3.1", "known_error": "In our tests on 28 metals, its plasma frequencies missed the measured ones by 13% in the median and were mostly too high, most of all in the magnets Fe and FeSn, at 1.7 and 2.6 times the measured."}, "notes": ["BoltzTraP2 interpolated the bands from 788 irreducible k-points. The sums over the Fermi surface are at 300 K, without spin–orbit coupling. The plasma frequency is Drude's, unscreened. All electrons are taken to have one mean free path λ, which isn't calculated. Correlations that make electrons heavier are left out."], "values": {"plasma_frequency_eV": 3.16, "rms_fermi_velocity_1e5_m_per_s": 4.5, "resistivity_times_mean_free_path_1e-16_ohm_m2": 23.7, "lowest_plasma_frequency_eV": 2.73, "highest_plasma_frequency_eV": 3.61, "resistivity_times_mean_free_path_along_best_axis_1e-16_ohm_m2": 18.9, "resistivity_times_mean_free_path_along_worst_axis_1e-16_ohm_m2": 29.6}, "structure": {"cell": {"a": 6.422, "b": 11.212, "c": 6.507, "beta": 109.07}, "sites": [["Y", "4i", 0.2219, 0, 0.7177], ["Y", "8j", 0.2443, 0.1762, 0.2767], ["P", "2a", 0, 0, 0], ["N", "4h", 0, 0.1659, 0.5], ["S", "4g", 0, 0.3387, 0]], "relaxed_in": "r²SCAN", "starting_structure": "a calculated one from the Alexandria database"}, "ground_state": {"method": "r²SCAN", "program": "dft", "energy_above_hull_meV_per_atom": 82, "magnetic_order": "none"}, "notes_on_the_results": {"notes": ["The plasma frequency is 3.61 eV at 19° from c, 3.08 at 19° from the normal to the bc plane and 2.73 along b, with a root mean square of 3.16. On their own k-mesh, these sums have 0.38 states per eV and atom at the Fermi level.", "The resistivity times λ is 18.9 × 10⁻¹⁶ Ω m² at 15° from [10−1], 25.0 at 15° from [101] and 29.6 along b, with a harmonic mean of 23.7."]}, "run_times": {"this_property": ["r²SCAN single point with band energies, 5 runs (11 atoms, 6×6×6 k-mesh): from 14 s (bands at 110 k-points) to 29 s (bands at 788 k-points) on 16 vCPUs (Intel Xeon), summing to 91 s.", "BoltzTraP2, band interpolation and Boltzmann transport, 3 runs (11 atoms, 4 bands): from 3 s (110 irreducible k-points) to 5 s (788 irreducible k-points) on 4 vCPUs (AMD EPYC), summing to 11 s.", "Together these used 25 vCPU-minutes."]}}